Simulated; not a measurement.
{"material": "amorphous In₆₇Mg₁₉W₁₄ oxide", "nominal_atomic_percent": {"In": 25.62, "Mg": 7.27, "O": 61.76, "W": 5.35}, "how_its_cells_were_made": "The learned potential PET-MAD-S 1.6 cooled 6 melts of about 101 atoms (starting temperature 3200 to 3400 K) at 70 to 75 K/ps, with its pressure corrected to DFT's, to 45% of their starting temperature, and then to 300 K in a few ps. VASP, in r²SCAN+rVV10 without spin, then relaxed each glass's atoms and volume at 0 K. Springs kept the hot anions from pairing. So fast a quench leaves more disorder than a real glass has, and the composition may really crystallise or unmix.", "cells": 6, "density": {"method": "The volume that VASP's r²SCAN+rVV10 gave after the learned potential's quench.", "known_error": "It was 4% from the measured density (root mean square) in 45 oxide glasses and dense films.", "g_per_cm3": 6.52}, "thermal_conductivity": {"method": "Calculated by the harmonic theory of Allen and Feldman, in r²SCAN+rVV10 without spin, by our plane-wave PAW DFT code. That relaxed each cell's atoms again at its volume, to 0.003 eV/Å, and found its force constants by perturbation theory, at 500 eV and Γ. They were interpolated to 4×4×4 wavevectors, with the long-ranged forces of the Born charges. A mode's diffusivity sums its couplings to the others by the heat flux, and we gave that sum's delta function a Gaussian's standard deviation of 1 to 1.1 meV, which is four spacings of the lower half of the modes. The modes have Bose–Einstein statistics, and the structure is frozen at every temperature. Anharmonicity, the long free paths of sound waves, any electrons' heat and a film's interfaces are left out.", "known_error": "It usually reads low, and it failed its check on films. For about 55 bulk oxide glasses at room temperature, it gave a median 0.8 of the measured value, and 0.65 to 1.1 for eight in ten. About a quarter of those were measured as diffusivities, which we multiplied by our own heat capacities. For 19 oxide and nitride films the median was 0.8 too, but that range was 0.5 to 1.6, and it predicted the changes between one laboratory's films no better than assuming none. In–Zn and In–Ga–Zn oxides read 0.45 to 0.75, and no oxide of Hf or Zr could be checked. Other temperatures are nearly unchecked, and the cold values can be much lower still, as Si₃N₄'s was at 100 K.", "numerical_tests": "In tests on three to fourteen oxide cells each, other k-points, a higher cutoff or HSE06 moved the value at 300 K by under 2%. Twice the atoms moved Al₂O₃'s by 2%, and SiO₂'s by −1 ± 8%. VASP's force constants, with our own sum, agreed within 3% in two cells.", "cautions": ["Some of these results are doubtful; see the notes after them."], "at_300_k_w_per_m_k": 0.747, "its_standard_error_over_the_cells": 0.01, "by_cell_at_300_k_w_per_m_k": {"1": 0.773, "2": 0.737, "3": 0.707, "4": 0.721, "5": 0.772, "6": 0.771}, "thermal_diffusivity_at_300_k_mm2_per_s": 0.302, "by_temperature_w_per_m_k": {"100 K": 0.414, "150 K": 0.548, "200 K": 0.64, "250 K": 0.703, "300 K": 0.747, "400 K": 0.799, "500 K": 0.827, "600 K": 0.844}, "notes_on_the_results": {"cautions": ["In cells 1, 2 and 4, some interpolated modes away from Γ are imaginary, and are left out.", "In cell 1, halving or doubling the Gaussian changes the value at 100 K by 12%."]}}, "minimum_thermal_conductivity": {"method": "Cahill and Pohl's formula, for comparison, with the speeds of sound from Voigt's averages of VASP's r²SCAN+rVV10 elastic constants. For those a learned potential proposed how the ions follow a strain.", "known_error": "For about 75 oxides and nitrides, the value at 300 K was a median 1.0 times the measured one, and 0.7 to 1.6 for eight in ten. Such cells' Young's moduli average about a fifth under the measured ones, so the speeds are probably a tenth low.", "longitudinal_and_transverse_speeds_km_per_s": [4.65, 2.34], "at_300_k_w_per_m_k": 0.86, "at_high_temperature_w_per_m_k": 0.94}, "thermodynamics": {"method": "Our harmonic sums over the same r²SCAN+rVV10 modes of our DFT code, at constant volume.", "known_error": "They weren't checked against measurements. They leave out anharmonicity, expansion, the glass transition and the configurational entropy.", "heat_capacity_j_per_g_k": {"100 K": 0.168, "150 K": 0.245, "200 K": 0.305, "250 K": 0.348, "300 K": 0.379, "400 K": 0.419, "500 K": 0.441, "600 K": 0.454}, "vibrational_entropy_at_300_k_j_per_k_and_mole_of_atoms": 21.5, "zero_point_energy_mev_per_atom": 64.6}, "vibrations": {"method": "Our sums over the same harmonic r²SCAN+rVV10 modes and Allen–Feldman diffusivities of our DFT code, with the cells pooled. A participation ratio is 1 where all atoms share a mode's energy equally.", "known_error": "They weren't checked against measurements. In four cells of various glasses, VASP's wavenumbers agreed within about 5 cm⁻¹ (root mean square). So small a cell describes the lowest band poorly, and overstates a localised mode's participation ratio.", "columns": ["per cent of the modes", "their mean diffusivity in mm²/s", "per cent of the conductivity at 300 K", "their mean participation ratio at Γ", "per cent of the infrared intensity at Γ, by the Born charges of every cell"], "by_wavenumber_per_cm": {"0 to 100": [11.5, 0.514, 25.0, 0.24, 1.7], "100 to 200": [20.2, 0.359, 29.8, 0.33, 6.6], "200 to 300": [15.6, 0.248, 14.7, 0.35, 13.6], "300 to 400": [15.1, 0.251, 12.9, 0.33, 21.0], "400 to 500": [12.7, 0.242, 9.1, 0.28, 21.5], "500 to 600": [11.1, 0.2, 5.5, 0.21, 13.5], "600 to 700": [7.5, 0.146, 2.3, 0.12, 8.9], "700 to 800": [3.0, 0.135, 0.7, 0.07, 6.6], "800 to 900": [2.3, 0.075, 0.2, 0.06, 5.1], "900 to 1000": [1.1, 0.01, 0.0, 0.02, 1.3], "1000 to 1100": [0.1, 0.003, 0.0, 0.01, 0.1]}}, "dielectric_response": {"method": "Perturbation theory in r²SCAN+rVV10 by our DFT code, on a shifted 2×2×2 mesh, with the ions' part from the harmonic modes at Γ. One soft mode can dominate that part in a cell, so these are medians over every cell.", "known_error": "These weren't themselves checked against measurements. In 356 oxide cells both constants were a median 2% above those of a method in VASP, whose static constant erred by about 25% against measured oxides. That one was 1.6 to 1.8 times too high for five of nine films with much La or Zr, and only 0.4 to 0.6 of the four highest measured constants, those of Nb₂O₅, SrTa₂O₆, LaLuO₃ and a bismuth borate.", "electronic_dielectric_constant": 4.24, "static_dielectric_constant": 18.7, "mean_born_charges_e": {"In": 3.31, "Mg": 2.15, "O": -2.12, "W": 5.67}}, "run_times": ["r²SCAN+rVV10 relaxation, perturbation theory with a field and Allen–Feldman sums in our DFT code, 6 runs (99 to 103 atoms): 428 to 664 s each on 16 vCPUs (AMD EPYC)."]}